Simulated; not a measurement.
{"formula": "KLi3Pa4O12", "space_group": "Im-3", "property": "orbital make-up of the electronic states", "method": {"name": "r²SCAN, with Löwdin's projections of the states", "program": "our DFT code", "known_error": "In our tests on 61 crystals, our DFT code and VASP agreed within 0.05 eV on a centre and 1 point on a share nine times in ten, but another choice of orbitals often changes a share by 10 to 60% of itself, and typically moves a centre by 0.1 eV, or by 0.3 for an early metal's d and 0.7 for a metal's p."}, "notes": ["Our DFT code projects the states on free atoms' orbitals, made orthogonal by Löwdin's method, and our own script averages over energy, so counts and shares are approximate.", "A shell's centre is the mean energy of the middle 80% of its filled states, over all its element's atoms, and its marks are the means around their 10% and 90% points. Its count includes its share of the bonds, so a formally empty shell has one too.", "What a shell has below the lowest energy that is counted, as in the 2s bands of N, O and F, is left out, so its count can be short.", "Energies are from the valence-band top, and states are counted down to −12 eV, or −17 for K 3p. A shell may have gaps between its marks, so its centre is a mean and needn't be a level. Weight in a distant band can pull a mark far out, and the centre too.", "In reality the 5f states of Pa are much changed by spin–orbit coupling and by correlation, which are left out, so their figures are only a rough guide.", "The shares of the highest filled and the lowest empty state are means over any states that are degenerate with them. Those within 0.3 eV can differ, since a flatter band nearby can outweigh that state.", "The rest of the states lies in shells that aren't named, such as most elements' outer s, or in no orbital, as between the atoms. Most metals' empty p shells aren't projected on, so their neighbours' counts and shares take in part of that weight.", "The d shell of Pa is wide enough to take in part of the neighbours' states, so its weight in the filled states can be too high.", "The remaining notes are on the crystal's structure and ground state.", "Few compounds of Pa have been made, so a missing competing phase is likelier than usual.", "Where empty 5f levels set the gap, that in r²SCAN can be far narrower than a hybrid functional's, and we haven't tested it against measurement.", "With spin–orbit coupling a gap in r²SCAN is usually too narrow, so it needn't be nearer the real one than the gap without."], "values": {"filled_shells": {"K 3p": {"electrons_per_atom": 5.9, "centre_eV": -11.68, "lower_mark_eV": -11.7, "upper_mark_eV": -11.7}, "Pa 6d": {"electrons_per_atom": 1.6, "centre_eV": -2.7, "lower_mark_eV": -3.6, "upper_mark_eV": -1.2}, "Pa 5f": {"electrons_per_atom": 1.5, "centre_eV": -1.43, "lower_mark_eV": -2.6, "upper_mark_eV": -0.3}, "O 2p": {"electrons_per_atom": 4.7, "centre_eV": -1.68, "lower_mark_eV": -3.3, "upper_mark_eV": -0.3}}, "shares_within_0.3_eV_of_the_valence_band_top_percent": {"O 2p": 81, "Pa 5f": 8, "Pa 6d": 2, "the rest": 8}, "shares_within_0.3_eV_of_the_conduction_band_bottom_percent": {"Pa 5f": 99, "the rest": 1}, "shares_of_the_highest_filled_state_percent": {"O 2p": 82, "Pa 5f": 6, "the rest": 12}, "shares_of_the_lowest_empty_state_percent": {"Pa 5f": 99, "the rest": 1}}, "structure": {"cell": {"a": 8.201}, "sites": [["K", "2a", 0, 0, 0], ["Li", "6b", 0, 0.5, 0.5], ["Pa", "8c", 0.25, 0.25, 0.25], ["O", "24g", 0, 0.1788, 0.3074]], "relaxed_in": "r²SCAN", "starting_structure": "a calculated one from the Alexandria database"}, "ground_state": {"method": "r²SCAN", "program": "our DFT code", "energy_above_hull_meV_per_atom": 74, "magnetic_order": "none"}, "notes_on_the_results": {"notes": ["The highest energy at which K 3p holds most of the states is −11.60 eV, and the next band begins 7.75 eV above that."]}, "run_times": {"this_property": ["Our DFT code, r²SCAN single point with density of states (20 atoms, 5×5×5 k-mesh, 10×10×10 k-mesh for the density of states): 15 s on 16 vCPUs (Intel Xeon)."]}}